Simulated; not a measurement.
{"formula": "Ca2RuNbO6", "space_group": "P2_1/m", "property": "band gap", "method": {"name": "HSE06, without phonons or spin–orbit coupling", "program": "dft", "known_error": "In our one test on a magnet of a 4d or 5d metal HSE06's gap was about 2 eV wider than the measured one, and in 44 magnetic insulators of 3d metals it missed by 0.7 eV on average."}, "notes": ["The least direct gap is taken within one spin.", "An atomic sphere holds only a third to three quarters of a 4d or 5d ion's spin.", "Coordinates of k are in the reciprocal axes of the conventional cell.", "The remaining notes are on the crystal's structure and ground state.", "Without a U, r²SCAN can turn an insulating oxide or halide with moments into a metal.", "r²SCAN can give a metal moments that are too large, or that the real one lacks, and can choose the wrong order."], "caution": "Some of these results are doubtful; see the notes after them.", "values": {"band_gap_eV": 1.44, "gap_type": "indirect", "valence_top_at": "zone-boundary point k = (0, 0.5, 0.5)", "conduction_bottom_at": "Γ", "least_direct_gap_eV": 1.57, "least_direct_gap_at": "zone-boundary point k = (0, 0.5, 0)", "sizes_of_the_largest_moments_within_atomic_spheres_μB": {"Ru": 0.65, "O": 0.14}}, "structure": {"cell": {"a": 5.416, "b": 7.726, "c": 5.629, "beta": 89.99}, "sites": [["Ca", "2e", 0.0122, 0.25, 0.4338], ["Ca", "2e", 0.4811, 0.25, 0.9521], ["Ru", "2a", 0, 0, 0], ["Nb", "2d", 0.5, 0, 0.5], ["O", "2e", 0.5943, 0.25, 0.5295], ["O", "2e", 0.904, 0.25, 0.0256], ["O", "4f", 0.2072, 0.0467, 0.6983], ["O", "4f", 0.3037, 0.0488, 0.2131]], "relaxed_in": "r²SCAN", "starting_structure": "a calculated one from the Open Quantum Materials Database"}, "ground_state": {"method": "r²SCAN", "program": "dft", "energy_above_hull_meV_per_atom": 28, "band_gap_eV": 0.0, "magnetic_order": "ferromagnetic", "kind_of_order_is_decided_in_this_method": false}, "notes_on_the_results": {"notes": ["Both edges belong to the minority spin.", "HSE06's state is the lower of two that were found with the d or f orbitals filled differently, by 14 meV per atom.", "HSE06 can hold up moments and open a false gap in a compound of a 4d or 5d metal that is really a metal, as many ruthenates and molybdates are.", "The structure was relaxed as a metal's, since r²SCAN leaves it no gap.", "The remaining notes are on the crystal's structure and ground state.", "The magnetic order is undecided, since the lowest states are too close to rank with confidence.", "The ground state leaves out spin–orbit coupling, which is strong on Ru, and can change or remove the moments, and with them the order and any gap."]}, "run_times": {"this_property": ["HSE06 single point with band energies, 3 runs (20 atoms, 64 k-points, spin-polarised): from 14 min (bands at 9 k-points) to 31 min (bands at 8 k-points) on 16 vCPUs (AMD EPYC), summing to 73 min.", "PBEsol+U single point, 7 runs (20 atoms, 12 k-points, spin-polarised): 21 s to 1.7 min each on 4 vCPUs (AMD EPYC), summing to 5.6 min.", "PBEsol+U search for the lowest filling of the orbitals (20 atoms, 12 k-points, spin-polarised, light settings): 4.2 min on 4 vCPUs (AMD EPYC).", "PBEsol+U single point (20 atoms, 12 k-points, spin-polarised): 11 s on 4 vCPUs (AMD EPYC).", "Together these used 20 vCPU-hours."]}}